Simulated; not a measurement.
{"formula": "Bi2ZnB2O7", "space_group": "Pba2", "property": "the gap and the moments in a hybrid functional", "method": {"name": "a hybrid functional, starting from the crystal as relaxed in r²SCAN", "program": "dft", "settings": {"hybrid": "B3LYP"}, "run_in": "B3LYP", "as_run": ["The DFT code calculated the crystal as relaxed in r²SCAN, with no atom moved, in B3LYP, which has 20% exact exchange at every range, with parameters fitted to molecules."], "in_general": "Bands and any moments are made self-consistent in the hybrid from the ground state's magnetic order, with atoms held and without spin–orbit coupling. The less a crystal screens, the more exact exchange it needs. In our tests against 125 nonmagnetic solids' measured gaps, HSE06 was mostly nearer where PBE0 gave under 5 eV, which averaged 0.5 too wide. PBE0 was nearer above. Beyond 6.5 eV both fell short. The DFT code gives the levels and the moments, and our own scripts find the band edges among them.", "caveats": ["Spin–orbit coupling, which is left out, may narrow this gap. In our tests on 266 insulators with bismuth, pooled over methods from PBE and r²SCAN to hybrids and G₀W₀, it took 0.45 eV off the gap in the median, and up to 1.7."]}, "notes": ["The DFT code calculated the crystal as relaxed in r²SCAN, with no atom moved, in B3LYP, which has 20% exact exchange at every range, with parameters fitted to molecules."], "values": {"band_gap_by_B3LYP_in_eV": 4.16}, "structure": {"cell": {"a": 10.831, "b": 11.009, "c": 4.903}, "sites": [["Bi", "4c", 0.0155, 0.1873, 0.0023], ["Bi", "4c", 0.1801, 0.5326, 0], ["Zn", "4c", 0.2411, 0.2597, 0.5111], ["B", "4c", 0.015, 0.6271, 0.4575], ["B", "4c", 0.1159, 0.9802, 0.4974], ["O", "2a", 0, 0, 0.622], ["O", "2b", 0, 0.5, 0.3675], ["O", "4c", 0.0212, 0.6411, 0.7533], ["O", "4c", 0.0861, 0.2981, 0.3336], ["O", "4c", 0.1306, 0.672, 0.3158], ["O", "4c", 0.1346, 0.0234, 0.2424], ["O", "4c", 0.198, 0.9158, 0.6453], ["O", "4c", 0.2, 0.175, 0.8443]], "relaxed_in": "r²SCAN", "starting_structure": "a measured one from the Crystallography Open Database"}, "notes_on_the_results": {"notes": ["Band gap (B3LYP): 4.16 eV, indirect, from Γ to the zone-boundary point k = (0, 0, 0.5). The least direct gap is 4.38 eV, at the zone-boundary point k = (0, 0, 0.5). Spin–orbit coupling, which is left out, may narrow this gap. In our tests on 266 insulators with bismuth, pooled over methods from PBE and r²SCAN to hybrids and G₀W₀, it took 0.45 eV off the gap in the median, and up to 1.7. r²SCAN's own gap is 2.96 eV, and its least direct gap is 3.15 eV. Here k is in the reciprocal axes of the conventional cell."]}, "run_times": {"this_calculation": ["B3LYP single point with band energies (48 atoms, 20 k-points, bands at 6 k-points): 3.8 min on 32 vCPUs (AMD EPYC)."]}}